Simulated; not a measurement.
{"formula": "CdSnAs2", "space_group": "I-42d", "property": "point defect", "of": {"defect": "interstitial As"}, "method": {"name": "r²SCAN+rVV10 supercell at one k-point, searched from several starting structures in PBEsol, corrected for its size, and set against HSE06's band edges, with the energies of the states that are stable or nearly so from a larger supercell of 96 atoms", "program": "VASP 6.6.1, with our DFT code for the band edges and the permittivity, and pydefect 0.10.1 for the correction", "known_error": "This sort of defect wasn't checked systematically, but donors' levels deeper than 0.1 eV were 0.4 eV from measured ones on average, and anion vacancies' 0.6 eV; formation energies were 0.5 eV off for Schottky and Frenkel pairs, nearly all in halides, and a like calculation of neutral oxygen vacancies was 0.8 eV off; those tests had no larger supercell and no host whose gap r²SCAN closes."}, "notes": ["The values leave out spin–orbit coupling."], "caution": "Some of these results are doubtful; see the notes after them.", "values": {"host_band_gap_eV": 0.27, "stable_charges": [1, 0], "transition_levels": [{"charges": "+1/0", "above_valence_band_eV": 0.27, "below_conduction_band_eV": 0.0, "kind": "shallow donor"}], "formation_energy_with_fermi_level_at_valence_band_top_eV": {"+3": 2.41, "+2": 2.02, "+1": 1.89, "0": 2.16}, "formation_energy_with_fermi_level_in_mid_gap_eV": 2.03, "growth_for_these_energies": {"favours_the_defect": "most", "chemical_potentials_from_elements_at_0_K_eV": {"As": 0.0}, "in_equilibrium_with": ["elemental As"]}, "opposite_growth": {"chemical_potentials_from_elements_at_0_K_eV": {"As": -0.35}, "in_equilibrium_with": ["elemental Sn", "solid Cd₃As₂ from the Materials Project"], "adds_to_formation_energy_eV": 0.35}}, "structure": {"cell": {"a": 6.116, "c": 11.964}, "sites": [["Cd", "4a", 0, 0, 0], ["Sn", "4b", 0, 0, 0.5], ["As", "8d", 0.2541, 0.25, 0.125]], "relaxed_in": "r²SCAN+rVV10", "starting_structure": "a calculated one from the Materials Project"}, "ground_state": {"method": "r²SCAN+rVV10", "program": "our DFT code", "energy_above_hull_meV_per_atom": 0, "magnetic_order": "none"}, "notes_on_the_results": {"notes": ["Charges from +3 to −3 were calculated, in a supercell of 48 atoms whose images lie 11.4 Å apart. There, at one mean-value k-point, away from Γ, VASP relaxed 33 defect structures with PBEsol, and then, with r²SCAN+rVV10, the best at each charge that the defect held. A relaxation stops, often at its first step in the second functional, once it is predicted to gain under 4 meV more in the first or 8 meV in the second, and that gain is counted. One that runs out of steps may have up to 50 meV left. The size correction (after Kumagai and Oba) uses a static permittivity of 15.5 to 17.0 by axis, from our DFT code's perturbation theory with r²SCAN. That functional gives this crystal next to no gap, so the permittivity is a rough one, from a coarse k-mesh that avoids the points of high symmetry.", "Aligned by the mean electrostatic potential, HSE06's valence-band top lies 0.14 eV below r²SCAN+rVV10's, and its conduction-band bottom 0.11 eV above r²SCAN+rVV10's, whose gap is 0.02 eV with the supercell's settings. Since its bands meet or nearly do, r²SCAN+rVV10's edges needn't be the same states as HSE06's, so whatever rests on them is rough. Unless it is said below, a deep level stays put while those edges move, so its depth changes by that edge's shift.", "With r²SCAN+rVV10, VASP also relaxed the states that are stable or nearly so in a larger supercell, of 96 atoms whose images lie 14.3 Å apart, and corrected them likewise. That changed their energies by −0.15 eV at +2, +0.05 eV at +1 and +0.09 eV at 0. The results include those changes, while the structures and any other state's energy are the first cell's. Counting from the valence-band top, the first cell alone gave (+1/0) shallow, under 0.01 eV from the conduction-band bottom by a hydrogen-like model.", "The level (+1/0) is shallow: no deeper state of its electron was found by a search that began in PBEsol, and a hydrogen-like model with a calculated band mass of 0.051 free-electron masses binds it by under 0.01 eV.", "At a charge of +1, it has 2 As at 2.43 to 2.48 Å and 1 Cd at 2.55 Å, and one Cd atom has moved 1.1 Å away from it.", "At a charge of +3 it or the atoms near it can rearrange, but the best such structure that was found misses being stable by 0.52 eV where it comes nearest: it has 5 As at 2.54 to 3.09 Å and 2 Cd at 2.78 to 2.85 Å.", "With the Fermi level at the valence-band top, the formation energy is 3.13 eV at a charge of −1, 4.68 eV at −2 and 5.80 eV at −3. By these runs those charges are never stable, and in a larger cell the defect may not keep them.", "Only its likeliest places were calculated, so a lower one may have been missed. With so narrow a gap in r²SCAN the bands are far from parabolic, so the band mass is rough, and so is a shallow level's depth. Only the nearest neighbours are listed, so longer bonds may be left out.", "The remaining notes are on the crystal's structure and ground state.", "The ground state's bands, in r²SCAN+rVV10, touch or overlap only slightly, and that functional can close a real gap."]}, "run_times": {"this_property": ["Our DFT code, r²SCAN single point, 2 runs (8 atoms): 5 s (75 k-points) and 12 s (432 k-points) on 4 vCPUs (AMD EPYC).", "Our DFT code, r²SCAN single point with band energies, 2 runs (8 atoms, 200 k-points): 11 s (bands at 112 k-points) and 23 s (bands at 301 k-points) on 16 vCPUs (Intel Xeon).", "Our DFT code, r²SCAN single point with band energies, 3 runs (8 atoms): from 7 s (75 k-points, bands at 4 k-points) to 15 s (200 k-points, bands at 15 k-points) on 4 vCPUs (AMD EPYC), summing to 31 s.", "Our DFT code, HSE06 single point (8 atoms, 75 k-points): 20 s on 16 vCPUs (AMD EPYC).", "Our DFT code, HSE06 single point with band energies, 3 runs (8 atoms, 75 k-points, bands at 3 k-points): 41 to 86 s each on 16 vCPUs, summing to 3.5 min.", "Our DFT code, r²SCAN DFPT permittivity and Born charges with their ground state (8 atoms, 32 k-points): 4.8 min on 4 vCPUs (AMD EPYC).", "Our DFT code, r²SCAN DFPT Γ-point phonons with their ground state (8 atoms, 32 k-points): 13 min on 4 vCPUs (AMD EPYC).", "pydefect, finite-size charge corrections, 39 runs: 2 to 3 s each on 4 vCPUs, summing to 81 s.", "Its runs, timed or not, include those on the perfect crystal, and any on an element, but not those behind its hull of competing phases."]}}